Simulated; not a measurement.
{"formula": "VFeNi6", "space_group": "P4/mmm", "property": "Bader charges", "method": {"name": "r²SCAN, with Bader's analysis of the density", "program": "our DFT code", "known_error": "In our tests on over 100 crystals, our DFT code's and VASP's mean charges of an element differed by 0.01 e in the median, and by about 0.3 e at most, in perchlorates, where our DFT code's match a calculation with all the electrons."}, "notes": ["Sites are numbered by element in the order of the structure's list, and are given only where an element's atoms differ by 0.05 e or more.", "A Bader charge is not an oxidation state: in a salt it's usually smaller, and in an alloy it also counts how the atoms share the space.", "Our own script averages the atoms' charges, and gives any maximum of the density on a bond between two like atoms of a non-metal or metalloid to those atoms.", "Electrons between the atoms, as in an electride, count as an atom's unless the density has a maximum there.", "The remaining notes are on the crystal's structure and ground state.", "r²SCAN puts the magnetic metals Cr, Fe and Co too low in energy beside many of their compounds, so one that has been made can seem unstable, most of all where that element is among its competing phases.", "r²SCAN can give a metal moments that are too large, or that the real one lacks, and can choose the wrong order."], "values": {"mean_charges_e": {"V": 1.16, "Fe": 0.55, "Ni": -0.29}, "charges_of_unlike_sites_e": {"Ni1": -0.38, "Ni2": -0.18, "Ni3": -0.29}, "mean_basin_volumes_Å3": {"V": 9.0, "Fe": 10.2, "Ni": 11.3}}, "structure": {"cell": {"a": 3.515, "c": 7.029}, "sites": [["V", "1a", 0, 0, 0], ["Fe", "1b", 0, 0, 0.5], ["Ni", "1c", 0.5, 0.5, 0], ["Ni", "1d", 0.5, 0.5, 0.5], ["Ni", "4i", 0, 0.5, 0.2475]], "relaxed_in": "r²SCAN", "starting_structure": "a calculated one from the Alexandria database"}, "ground_state": {"method": "r²SCAN", "program": "our DFT code", "energy_above_hull_meV_per_atom": 29, "magnetic_order": "antiferromagnetic"}, "run_times": {"this_property": ["Our DFT code, r²SCAN single point with Bader charges (16 atoms, 512 k-points, spin-polarised): 34 s on 16 vCPUs (AMD EPYC)."]}}